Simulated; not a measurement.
{"formula": "Cs4PaO5", "space_group": "P-1", "property": "relaxed structure and formation energy", "method": {"name": "r²SCAN", "program": "dft", "known_error": "On compounds of Pa to Cm in our tests, with or without rVV10, it missed over 50 measured formation enthalpies by 0.07 to 0.08 eV per atom and 147 volumes by 2.2% on average. Its competing phases and elements may have used any of our builds. Put on one zero, their energies agreed within 0.13 meV per atom in nine of ten, but about one magnetic run in fifty ended in another state."}, "notes": ["A learned potential took the relaxation's first steps, and DFT finished it. No distortion of lower symmetry was looked for, except any that an order of spins or orbitals brings, so the crystal may be unstable against one.", "The values with spin–orbit coupling rest on a further run, with no atom moved and the spins started along c. All the others leave it out. With Pa to Cm we haven't tested the coupling's effect on the formation energy against measurement, and it can differ much between functionals and between programs.", "The hull is built from a list of measured and predicted phases of these elements, in the same method. Most of those were relaxed by a learned potential and then loosely by DFT, which in a few left the potential's cell as it was.", "In our tests the cohesive energies of Th to Cm missed by up to 1 eV per atom.", "A label such as Cs1 counts that element's sites, in the structure's order.", "The formation energy is relative to bcc Cs, tetragonal Pa and O₂ molecules.", "Few compounds of Pa have been made, so a missing competing phase is likelier than usual.", "Protactinium has no stable isotope, so this crystal is radioactive.", "Its gap is called direct or indirect in the zone of the magnetic cell, which is twice as large as the crystal's primitive cell and folds its bands.", "Its band edges weren't searched for again with spin–orbit coupling, so its gap with that may be too wide. Its two gaps alone don't show whether spin–orbit coupling has inverted the bands.", "By the formula's charges, its anions' p bands have holes, which r²SCAN tends to spread too far. A real crystal would probably trap those, on single anions or between two, and so have a wider gap.", "r²SCAN can choose the wrong magnetic order, or give one to a crystal that really has none."], "caution": "Some of these results are doubtful; see the notes after them.", "structure": {"cell": {"a": 7.155, "b": 7.189, "c": 10.56, "alpha": 109.73, "beta": 100.52, "gamma": 102.86}, "sites": [["Cs", "1a", 0, 0, 0], ["Cs", "1f", 0.5, 0, 0.5], ["Cs", "2i", 0.0003, 0.2008, 0.4034], ["Cs", "2i", 0.4832, 0.1994, 0.9025], ["Cs", "2i", 0.5004, 0.6042, 0.7055], ["Pa", "2i", 0.005, 0.592, 0.1879], ["O", "2i", 0.1705, 0.4441, 0.0352], ["O", "2i", 0.1865, 0.6921, 0.8448], ["O", "2i", 0.1897, 0.2725, 0.7053], ["O", "2i", 0.1945, 0.882, 0.2274], ["O", "2i", 0.1995, 0.5923, 0.3705]], "relaxed_in": "r²SCAN", "before_relaxation": {"source": "a guess, made by putting other elements into another crystal's structure, and relaxing or resizing it with learned potentials", "space_group": "P-1", "cell": {"a": 7.125, "b": 7.208, "c": 10.519, "alpha": 109.61, "beta": 100.82, "gamma": 102.49}, "sites": [["Cs", "1a", 0, 0, 0], ["Cs", "1f", 0.5, 0, 0.5], ["Cs", "2i", 0.0024, 0.2005, 0.4021], ["Cs", "2i", 0.4864, 0.1984, 0.9034], ["Cs", "2i", 0.4966, 0.6046, 0.7048], ["Pa", "2i", 0.009, 0.5931, 0.1909], ["O", "2i", 0.1722, 0.445, 0.0418], ["O", "2i", 0.1833, 0.6915, 0.8424], ["O", "2i", 0.1882, 0.2701, 0.7081], ["O", "2i", 0.1955, 0.8843, 0.2294], ["O", "2i", 0.2043, 0.5942, 0.3757]]}}, "values": {"formation_energy_eV_per_atom": -2.261, "energy_above_hull_meV_per_atom": 4, "cohesive_energy_eV_per_atom": 4.59, "band_gap_eV": 0.1, "gap_is_direct": false, "least_direct_gap_eV": 0.15, "density_g_per_cm3": 5.85, "volume_Å3_per_atom": 23.92, "magnetic_order": "antiferromagnetic", "kind_of_order_is_decided_in_this_method": false, "net_moment_μB_per_formula_unit": 0.0, "formation_energy_with_spin_orbit_eV_per_atom": -2.292, "band_gap_with_spin_orbit_eV": 0.15, "dimensions_of_bonding": 3, "is_polar": false, "nearest_neighbours_Å": {"Pa–O": 2.07, "Cs–O": 2.87}, "neighbours": {"Cs1": "6 O (2 at 3.01 and 4 at 3.02 Å)", "Cs2": "6 O (2 at 2.92, 2 at 3.00 and 2 at 3.78 Å)", "Cs3": "6 O at 3.02 to 3.18 Å", "Cs4": "6 O (4 at 2.93 to 2.96 and 2 at 3.36 to 3.57 Å)", "Cs5": "6 O (3 at 2.87 to 2.97 and 3 at 3.44 to 3.75 Å)", "Pa": "6 O at 2.07 to 2.36 Å [PaO₆ octahedron, uneven bonds, angles 74 to 96°]", "O1": "2 Pa at 2.29 and 2.36 Å (106° apart) and 4 Cs at 2.93 to 3.44 Å", "O2, O3, O4 and O5": "1 Pa at 2.07 to 2.16 Å and 5 Cs (4 at 2.87 to 3.18 and 1 at 3.57 to 3.78 Å)"}, "shortest_distances_of_other_pairs_Å": {"Pa–Pa": 3.72, "Cs–Cs": 3.87}, "lowest_mixture_of_other_formulas": [{"formula": "Cs3PaO4", "space_group": "Amm2", "share_of_atoms": 0.8, "formation_energy_eV_per_atom": -2.545, "structure_is_by_analogy": true}, {"formula": "Cs2O2", "space_group": "Immm", "share_of_atoms": 0.2, "formation_energy_eV_per_atom": -1.144, "structure_is_from": "the Materials Project"}], "energy_above_that_mixture_meV_per_atom": 4}, "notes_on_the_results": {"notes": ["Through its 6 O, Pa shares an edge with 1 Pa. That count leaves out Cs.", "Learned potentials relaxed some other structures of this formula and put them higher, and DFT didn't calculate them, so one may still be lower. The nearest is in space group I4, and is estimated to lie about 15 meV per atom higher.", "The relaxed crystal is itself among the listed phases, one built by analogy with a form of K₄UO₅.", "The magnetic order is undecided, since the lowest states are too close to rank with confidence."]}, "run_times": {"relaxation_and_ground_state": ["The learned potential PET-MAD, first guess at the structure, which DFT may not use (20 atoms): 22 s on 4 vCPUs (Intel Xeon).", "r²SCAN single point, 46 runs: from 10 s (20 atoms, 48 k-points, light settings) to 2.2 min (40 atoms, 120 k-points, spin-polarised) on 16 vCPUs (Intel Xeon), summing to 33 min.", "r²SCAN relaxation (20 atoms, 96 k-points, spin-polarised, 7 steps): 98 s on 16 vCPUs (Intel Xeon).", "r²SCAN single point with band energies, 4 runs (40 atoms, spin-polarised): from 61 s (18 k-points, bands at 13 k-points) to 8.1 min (120 k-points, bands at 114 k-points) on 16 vCPUs (Intel Xeon), summing to 18 min.", "r²SCAN+SOC single point with band energies (40 atoms, 18 k-points, bands at 13 k-points): 4.3 min on 16 vCPUs (Intel Xeon).", "Together these used 15 vCPU-hours."]}}